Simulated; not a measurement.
{"formula": "UIr3B2", "space_group": "P6/mmm", "property": "Mössbauer parameters", "of": {"nucleus": "193Ir"}, "method": {"name": "r²SCAN", "program": "dft", "known_error": "These runs use the DFT code's usual PAW data, as the ground state did."}, "notes": ["The hyperfine field rests on the calculated magnetic order, leaves out its orbital and dipolar parts, which can be as large, and isn't given as a value. It has hardly been tested at this nucleus, and may be several times off.", "Spin–orbit coupling is left out, which can move the gradients at and beside U and Ir. In our tests it moved some heavy elements' by next to nothing, and Bi's in Bi₂Se₃ by over half.", "The gradients are those of the magnetic state, whose order, uneven filling of the orbitals or slight distortion can give a site a gradient or an asymmetry that the structure's symmetry forbids.", "Where the asymmetry is near 1, the signs and Vzz's axis say little.", "A range runs over a site's atoms, which the magnetic state makes differ.", "The remaining notes are on the crystal's structure and ground state.", "A partly filled 5f shell has several states in r²SCAN, and a calculation can end in one that is up to 0.1 eV per atom above the lowest, with another gap and another ranking of the magnetic orders. In our tests, r²SCAN's volumes for metals with moments on uranium ran from 4% too small to 7% too large.", "DFT can miss strong correlation in the 5f bands of uranium, so the real states at the Fermi level may be quite different.", "r²SCAN can give a metal moments that are too large, or that the real one lacks, and can choose the wrong order."], "caution": "The crystal's structure or ground state is in some doubt; see the notes after the results.", "values": {"sites": {"Ir": {"isomer_shift_mm_per_s": 0.17, "quadrupole_splitting_mm_per_s": {"from": 1.48, "to": 1.57}, "Vzz_1e21_V_per_m2": {"from": 8.32, "to": 9.0}, "asymmetry": {"from": 0.92, "to": 1.0}, "contact_hyperfine_field_T": null}}}, "structure": {"cell": {"a": 5.418, "c": 3.194}, "sites": [["U", "1a", 0, 0, 0], ["Ir", "3g", 0.5, 0, 0.5], ["B", "2c", "1/3", "2/3", 0]], "relaxed_in": "r²SCAN", "starting_structure": "a measured one from the Crystallography Open Database"}, "ground_state": {"method": "r²SCAN", "program": "dft", "energy_above_hull_meV_per_atom": 0, "magnetic_order": "antiferromagnetic", "kind_of_order_is_decided_in_this_method": false}, "notes_on_the_results": {"notes": ["The parameters are for atoms at rest. Velocities are for the γ ray of 73 keV. The splitting has the sign of eQVzz, for the ground level's tabulated quadrupole moment Q of +751 mb (Stone, IAEA, INDC(NDS)-0833, 2021).", "At Ir the asymmetry is so near 1 that the quadrupole splitting and Vzz have no sign.", "At Ir the calculation gives a contact hyperfine field of size 0.0 to 20.1 T.", "By Löwdin's projections in the DFT code, Ir's d orbitals hold 7.80 electrons, and dxy + dx²−y² − (dxz + dyz)/2 − dz² is −0.07, with z along the axis of Vzz. These counts move charge from anions to cations, so they compare only between sites with like neighbours, and to about 0.03 electron. A positive imbalance makes Vzz more positive, but uneven p orbitals, which aren't counted, often outweigh it.", "The isomer shift is against Ir metal, from the density at the nucleus by a straight line that is fitted to the measured shifts of 7 sites. So few sites make the known error itself unsure, and five of them are complex ions, which we calculated in salts of our own choice.", "The remaining notes are on the crystal's structure and ground state.", "The ground state's moments on uranium are the spins alone, without the orbital moments that spin–orbit coupling brings. The real moments on uranium, and their order, may be quite different, and in many such metals they vanish.", "The magnetic order is undecided, since the lowest states are too close to rank with confidence."]}, "run_times": {"this_property": ["r²SCAN single point with electric field gradients (12 atoms, 1,120 k-points, spin-polarised): 62 s on 16 vCPUs (Intel Xeon).", "r²SCAN single point with electric field gradients on a coarser k-mesh as a check (12 atoms, 560 k-points, spin-polarised): 3.7 min on 4 vCPUs (Intel Xeon).", "r²SCAN single point (12 atoms, 800 k-points, spin-polarised): 35 s on 16 vCPUs (AMD EPYC).", "Together these used 41 vCPU-minutes."]}}